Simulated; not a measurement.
{"formula": "Sc8Ag2In", "space_group": "C2/m", "property": "magnetic ground state among collinear orders", "method": {"name": "r²SCAN", "program": "dft", "known_error": "On metals with no moment on V to Ni or in an f shell in our tests, it told rightly whether a magnet has a net moment or is an antiferromagnet in 4 of 7, gave moments to 7 of 18 that have no magnetic order, and made weak magnets' moments several times too large. Its competing phases and elements may have used any of our builds. Put on one zero, their energies agreed within 0.13 meV per atom in nine of ten, but about one magnetic run in fifty ended in another state."}, "notes": ["The moments are spins alone, and a site's is that within a sphere whose radius is about 0.4 of its atom's shortest bond.", "A label such as Sc1 counts that element's sites, in the structure's order."], "caution": "Some of these results are doubtful; see the notes after them.", "values": {"magnetic_order": "antiferromagnetic", "kind_of_order_is_decided_in_this_method": false, "net_moment_μB_per_formula_unit": 0.0, "site_moments_μB": {"Sc1": [0.22, -0.22], "Sc2": [0.05, -0.05], "Sc3": [0.15, -0.15], "Sc4": [0.23, -0.23]}, "list_of_orders": [{"order": "the ground state's order (spins opposed in none of the Sc4–Sc4 pairs at 4.59 Å, none at 4.73 Å and all of the Sc1–Sc1 pairs at 5.17 Å)", "energy_meV_per_magnetic_atom": -0.9}, {"order": "parallel spins", "energy_meV_per_magnetic_atom": 0}, {"order": "parallel spins (0.2 μB on only 1/3 of the Sc)", "energy_meV_per_magnetic_atom": 2.8}]}, "structure": {"cell": {"a": 15.74, "b": 4.728, "c": 7.425, "beta": 115.07}, "sites": [["Sc", "4i", 0.0979, 0, 0.467], ["Sc", "4i", 0.1832, 0, 0.9589], ["Sc", "4i", 0.3309, 0, 0.754], ["Sc", "4i", 0.4539, 0, 0.2549], ["Ag", "4i", 0.3038, 0, 0.3551], ["In", "2a", 0, 0, 0]], "relaxed_in": "r²SCAN", "starting_structure": "a calculated one from the Alexandria database"}, "ground_state": {"method": "r²SCAN", "program": "dft", "energy_above_hull_meV_per_atom": 58}, "notes_on_the_results": {"notes": ["By their coarse meshes of k-points, the list's energies can be several meV off.", "The magnetic order is undecided, since the lowest states are too close to rank with confidence. One of them has a net moment of 1.9 μB per formula unit, and the values are for another. Spins are parallel out to 3.33 Å, and opposed in all of the Sc1–Sc3 pairs at 3.37 Å and in none of the Sc3–Sc4 pairs at 3.39 Å. DFT often gives a metal weak moments that the real one lacks, so this one's may not be real.", "This is the lowest state found from 25 collinear starts. The list's distances and energies, per magnetic atom, are from rougher runs with fewer k-points, on the structure relaxed from parallel spins. With the full k-points, and relaxed only where that promised a gain, this state lies 1.0 meV per magnetic atom below parallel spins. Relaxing this order promised next to no gain, so its structure is the one to which the parallel start relaxed. The list leaves out further states, from +3.3 up. The atoms that count as magnetic here are 3/4 of the Sc."]}}